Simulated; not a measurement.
{"formula": "Pt5Ag2Zn", "space_group": "I4/mmm", "property": "plasma frequency and Fermi velocity", "method": {"name": "r²SCAN", "program": "The DFT code and BoltzTraP2 26.3.1", "known_error": "In our tests on 28 metals, its plasma frequencies missed the measured ones by 13% in the median and were mostly too high, most of all in the magnets Fe and FeSn, at 1.7 and 2.6 times the measured."}, "notes": ["BoltzTraP2 interpolated the bands from 2669 irreducible k-points. The sums over the Fermi surface are at 300 K, without spin–orbit coupling. The plasma frequency is Drude's, unscreened. All electrons are taken to have one mean free path λ, which isn't calculated. Correlations that make electrons heavier are left out."], "structure": {"cell": {"a": 3.963, "c": 15.758}, "sites": [["Pt", "2a", 0, 0, 0], ["Pt", "8g", 0, 0.5, 0.1175], ["Ag", "4e", 0, 0, 0.2498], ["Zn", "2b", 0, 0, 0.5]], "relaxed_in": "r²SCAN", "starting_structure": "a calculated one from the Alexandria database"}, "values": {"plasma_frequency_eV": 4.15, "rms_fermi_velocity_1e5_m_per_s": 3.66, "resistivity_times_mean_free_path_1e-16_ohm_m2": 13.5, "lowest_plasma_frequency_eV": 3.13, "highest_plasma_frequency_eV": 4.58, "resistivity_times_mean_free_path_along_best_axis_1e-16_ohm_m2": 10.5, "resistivity_times_mean_free_path_along_worst_axis_1e-16_ohm_m2": 31.7}, "ground_state": {"method": "r²SCAN", "program": "dft", "energy_above_hull_meV_per_atom": 42, "magnetic_order": "none"}, "notes_on_the_results": {"notes": ["The plasma frequency is 4.58 eV in the ab plane and 3.13 along c, with a root mean square of 4.15. On their own k-mesh, these sums have 0.76 states per eV and atom at the Fermi level.", "The resistivity times λ is 10.5 × 10⁻¹⁶ Ω m² in the ab plane and 31.7 along c, with a harmonic mean of 13.5."]}, "run_times": {"this_property": ["r²SCAN single point with band energies, 2 runs (8 atoms, 400 k-points): 17 s (bands at 65 k-points) and 25 s (bands at 161 k-points) on 4 vCPUs (AMD EPYC).", "r²SCAN single point with band energies, 9 runs (8 atoms, 400 k-points): from 11 s (bands at 320 k-points) to 21 s (bands at 1,066 k-points) on 16 vCPUs (AMD EPYC), summing to 2.3 min.", "BoltzTraP2, band interpolation and Boltzmann transport, 5 runs (8 atoms, 7 bands): from 7 s (65 irreducible k-points) to 75 s (2,669 irreducible k-points) on 4 vCPUs (AMD EPYC), summing to 2.0 min.", "Together these used 48 vCPU-minutes."]}}